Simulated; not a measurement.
{"material": "amorphous Al₈₀Zr₂₀ oxide", "family": "amorphous high-κ oxides", "design": {"base": "Al", "second": "Zr", "second_percent": 20, "third": null, "third_percent": 0, "fourth": null, "fourth_percent": 0, "nitrogen": 0}, "nominal_atomic_percent": {"Al": 30.77, "O": 61.54, "Zr": 7.69}, "method": "One cell of this glass, which learned potentials quenched from the melt and DFT then relaxed. One cell's values scatter about the glass's. Springs kept the hot anions from pairing. So fast a quench leaves more disorder than a real glass has, and the composition may really crystallise or unmix. VASP then calculated the cells in r²SCAN+rVV10 at one k-point, without spin. A cell counts as relaxed if no force is over 0.15 eV/Å. A learned potential proposes how the ions follow a strain or a field, and directions in which it slides are pinned. That can leave one cell's modulus a fifth too high. The moduli are Voigt's averages, an upper bound. Neighbours are counted within 1.32 times the cation's usual distance to its three nearest anions, and their means are over the cations. The mean bond length averages each kind of bond's median. The formation energy is from the elements' crystals and molecules, whose runs had their own cutoff and k-meshes, with no correction. The electrons' responses are plain r²SCAN's. The spectrum is of independent electrons on a finer mesh, with the empty bands raised by HSE06's shift. Tauc's line is fitted where α is 30,000 to 200,000 per cm, and no gap is given where it ends well below the cells' lowest transitions. The index is at 633 nm, from ε∞ in a finite field, with that spectrum's dispersion.", "check_against_measurements": {"summary": "Against measurements on dense films and bulk glasses of oxides and oxynitrides, this method's mean error, and its root-mean-square error in a change, were: density 1% low and 5% (45 cases); Young's modulus 18% low and 21% (29 cases); index 1% high and 3% (34 cases); dielectric constant κ 3% low and 37% (76 cases); Tauc gap 13% low and 23% (31 cases, and 1 with no value). Over amorphous materials of all sorts, they were 1% high and 2% for 50 bond lengths, and 1% high and 13% for 53 coordination numbers. No formation energy or thermal conductivity was compared.", "properties": {"density": {"bar": "met", "least_change_taken_as_resolved": "12%"}, "Young's modulus": {"bar": "missed, with an error in a change of 21% (23% among films), against a bar of 11% and 64% for predicting no change", "least_change_taken_as_resolved": "26%"}, "refractive index": {"bar": "missed, with an error in a change of 4.1% among films, against a bar of 3.5% and 19% for predicting no change", "least_change_taken_as_resolved": "7%"}, "dielectric constant κ": {"bar": "missed, with an error in a change of 37% (45% among films), against a bar of 15% and 90% for predicting no change", "least_change_taken_as_resolved": "57%"}, "Tauc gap": {"bar": "missed, with an error in a change of 23%, against a bar of 9% and 39% for predicting no change", "least_change_taken_as_resolved": "26%"}, "mean bond length": {"bar": "missed, with an error in a change of 2.7% among films, against a bar of 2% and 22% for predicting no change", "least_change_taken_as_resolved": "4%"}, "mean coordination number": {"bar": "missed, with an error in a change of 13% (15% among films), against a bar of 10% and 69% for predicting no change", "least_change_taken_as_resolved": "17%"}}}, "atoms_in_the_cell": {"Al": 30, "O": 59, "Zr": 7}, "density_g_per_cm3": 3.768, "youngs_modulus_gpa": 145.205, "mean_coordination": 5.027, "mean_bond_length_angstrom": 1.884, "formation_energy_ev_per_atom": -3.321, "static_dielectric_constant": 11.24, "refractive_index": 1.797, "tauc_gap_ev": 5.668, "bulk_modulus_gpa": 142.25, "shear_modulus_gpa": 54.593, "electronic_dielectric_constant": 3.164, "hse06_gap_between_levels_at_gamma_ev": 5.62, "failures": [], "structure_from_the_learned_potential": {"cubic_cell_side_angstrom": 10.178, "positions_angstrom": {"Al": [[5.223, 6.134, 4.38], [0.42, 9.096, 2.439], [3.939, 7.055, 6.61], [7.45, 9.357, 5.729], [7.251, 6.208, 5.949], [1.682, 8.951, 5.447], [7.029, 3.431, 4.492], [7.364, 2.64, 9.556], [5.719, 3.202, 2.262], [10.052, 2.374, 10.014], [3.751, 2.259, 4.51], [1.589, 4.822, 8.445], [1.009, 4.022, 5.42], [8.972, 0.47, 8.11], [6.156, 9.003, 8.397], [3.656, 6.335, 9.089], [2.849, 5.131, 3.944], [3.746, 5.155, 1.371], [0.705, 3.872, 2.419], [4.489, 9.854, 5.881], [0.02, 6.773, 4.413], [4.106, 3.438, 9.387], [4.311, 8.288, 0.339], [8.104, 8.535, 0.164], [9.099, 3.757, 7.236], [9.336, 5.305, 0.067], [3.261, 9.669, 3.028], [5.959, 8.814, 3.012], [5.118, 1.096, 0.156], [2.326, 1.493, 1.479]], "O": [[9.702, 9.144, 0.782], [8.096, 6.669, 0.694], [2.667, 6.148, 7.64], [2.306, 4.56, 2.3], [1.121, 5.457, 4.323], [4.859, 3.877, 0.896], [5.658, 7.112, 5.887], [5.996, 9.703, 6.764], [0.435, 2.653, 6.54], [8.067, 7.821, 6.307], [9.946, 8.931, 8.175], [7.992, 5.453, 7.476], [4.945, 4.882, 8.566], [2.555, 10.125, 8.448], [8.505, 1.978, 0.636], [5.337, 2.744, 3.96], [0.915, 2.48, 1.278], [3.749, 1.282, 5.999], [6.068, 1.553, 1.59], [2.8, 4.987, 9.954], [9.758, 7.575, 2.943], [7.232, 9.584, 4.02], [7.641, 10.035, 9.124], [0.377, 3.086, 3.963], [4.405, 8.872, 1.956], [1.843, 8.834, 3.677], [6.321, 7.083, 3.263], [5.105, 9.641, 9.705], [2.642, 3.239, 8.184], [3.544, 6.329, 5.021], [4.831, 7.525, 8.283], [8.634, 5.972, 4.66], [7.079, 9.119, 1.538], [4.424, 5.294, 3.022], [3.075, 1.324, 3.093], [2.753, 3.633, 4.99], [4.833, 6.544, 0.469], [1.121, 0.393, 5.755], [6.29, 4.904, 5.164], [4.652, 9.555, 4.176], [9.798, 0.322, 3.201], [2.715, 7.778, 9.965], [7.092, 4.241, 2.757], [0.102, 3.983, 9.296], [0.359, 5.005, 6.919], [1.871, 9.933, 1.403], [9.649, 4.898, 1.758], [0.138, 6.449, 9.247], [3.503, 1.814, 0.242], [8.33, 3.253, 5.71], [0.367, 1.051, 8.961], [5.679, 2.291, 9.154], [8.486, 2.355, 8.238], [8.598, 0.363, 6.357], [7.875, 1.968, 3.727], [7.683, 4.372, 9.897], [0.56, 7.673, 5.815], [3.225, 8.686, 6.262], [7.311, 7.71, 8.881]], "Zr": [[1.253, 9.161, 9.579], [9.607, 7.057, 7.446], [8.01, 6.051, 2.67], [6.494, 5.873, 9.27], [9.568, 1.566, 4.938], [2.058, 1.468, 7.329], [7.998, 0.681, 2.231]]}}, "structure_relaxed_by_dft": {"cubic_cell_side_angstrom": 10.177, "positions_angstrom": {"Al": [[5.221, 6.132, 4.387], [0.423, 9.098, 2.432], [3.938, 7.054, 6.612], [7.449, 9.358, 5.73], [7.257, 6.204, 5.948], [1.685, 8.951, 5.446], [7.034, 3.428, 4.493], [7.362, 2.635, 9.552], [5.725, 3.197, 2.259], [10.046, 2.372, 10.01], [3.754, 2.26, 4.514], [1.586, 4.826, 8.448], [1.008, 4.019, 5.419], [8.973, 0.467, 8.108], [6.153, 9.003, 8.395], [3.657, 6.334, 9.09], [2.85, 5.133, 3.944], [3.745, 5.156, 1.376], [0.703, 3.869, 2.417], [4.489, 9.854, 5.882], [0.027, 6.774, 4.406], [4.1, 3.441, 9.388], [4.31, 8.289, 0.335], [8.104, 8.537, 0.161], [9.099, 3.758, 7.235], [9.342, 5.308, 0.066], [3.26, 9.673, 3.017], [5.951, 8.814, 3.015], [5.105, 1.094, 0.155], [2.32, 1.496, 1.481]], "O": [[9.708, 9.134, 0.774], [8.11, 6.672, 0.692], [2.66, 6.155, 7.644], [2.303, 4.56, 2.296], [1.121, 5.457, 4.323], [4.867, 3.883, 0.897], [5.661, 7.101, 5.903], [5.995, 9.701, 6.762], [0.434, 2.655, 6.54], [8.068, 7.824, 6.312], [9.945, 8.928, 8.169], [8.003, 5.449, 7.477], [4.94, 4.886, 8.569], [2.564, 10.124, 8.457], [8.5, 1.974, 0.633], [5.337, 2.749, 3.957], [0.909, 2.481, 1.275], [3.75, 1.279, 6.0], [6.054, 1.543, 1.593], [2.806, 4.979, 9.953], [9.761, 7.579, 2.937], [7.224, 9.588, 4.021], [7.644, 10.027, 9.121], [0.374, 3.086, 3.959], [4.41, 8.882, 1.949], [1.845, 8.834, 3.676], [6.313, 7.081, 3.266], [5.105, 9.641, 9.702], [2.642, 3.24, 8.18], [3.541, 6.33, 5.025], [4.822, 7.528, 8.284], [8.639, 5.979, 4.659], [7.08, 9.111, 1.541], [4.424, 5.293, 3.025], [3.068, 1.331, 3.097], [2.753, 3.633, 4.988], [4.824, 6.544, 0.473], [1.12, 0.389, 5.761], [6.302, 4.906, 5.156], [4.647, 9.556, 4.176], [9.793, 0.32, 3.192], [2.711, 7.774, 9.971], [7.097, 4.237, 2.751], [0.101, 3.983, 9.293], [0.36, 5.005, 6.912], [1.873, 9.933, 1.408], [9.649, 4.9, 1.758], [0.154, 6.443, 9.242], [3.497, 1.825, 0.246], [8.342, 3.26, 5.703], [0.362, 1.049, 8.956], [5.675, 2.289, 9.155], [8.489, 2.358, 8.24], [8.596, 0.367, 6.358], [7.863, 1.96, 3.735], [7.687, 4.372, 9.894], [0.556, 7.678, 5.808], [3.225, 8.687, 6.266], [7.298, 7.704, 8.888]], "Zr": [[1.251, 9.147, 9.577], [9.613, 7.053, 7.438], [8.008, 6.057, 2.671], [6.495, 5.868, 9.277], [9.562, 1.566, 4.936], [2.054, 1.462, 7.331], [7.992, 0.676, 2.234]]}}, "run_times": ["melt and quench on the learned potential PET-MAD-S 1.6, 3 runs (99 atoms): 5,628 to 5,799 s each on 4 vCPUs (Intel Xeon).", "r²SCAN+rVV10 relaxation in VASP, 6 runs (96 to 99 atoms): 187 to 523 s each on 16 vCPUs (AMD EPYC).", "r²SCAN response to a field in VASP, 4 runs (96 to 99 atoms): 640 to 1,398 s each on 16 vCPUs (AMD EPYC, Intel Xeon).", "r²SCAN+rVV10 force constants in VASP, 4 runs (96 to 99 atoms): 363 to 1,020 s each on 16 vCPUs (AMD EPYC, Intel Xeon).", "r²SCAN+rVV10 elastic constants in VASP, 6 runs (96 to 99 atoms): 525 to 881 s each on 16 vCPUs (AMD EPYC, Intel Xeon).", "HSE06 levels in VASP, 4 runs (96 to 99 atoms): 138 to 170 s each on 16 vCPUs (AMD EPYC).", "r²SCAN optical spectrum in VASP, 4 runs (96 to 99 atoms): 312 to 599 s each on 16 vCPUs (AMD EPYC).", "melt and quench on the learned potential PET-MAD-S 1.6 (with VASP's single points, to correct its pressure), 3 runs (96 atoms): 6,686 to 6,760 s each on 4 vCPUs (AMD EPYC)."]}